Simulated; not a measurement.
{"formula": "ZrBeHg", "space_group": "Cmcm", "property": "electric field gradients and quadrupole couplings", "method": {"name": "r²SCAN", "program": "dft", "known_error": "These runs use's own PAW data, which differ from the ground state's."}, "notes": ["The gradients are for atoms at rest. Vzz is the tensor's principal value of largest size. A coupling is the size of eQVzz/h, for the isotope's tabulated quadrupole moment Q (Stone, IAEA, INDC(NDS)-0833, 2021).", "Spin–orbit coupling is left out, which can move the gradients at and beside Hg. In our tests it moved some heavy elements' by next to nothing, and Bi's in Bi₂Se₃ by over half.", "We haven't compared a gradient at Hg with measurement, so the known error doesn't cover it."], "caution": "Some of these results are doubtful; see the notes after them.", "values": {"sites": {"Zr": {"Vzz_1e21_V_per_m2": 2.51, "asymmetry": 0.14, "isotope": "91Zr", "quadrupole_coupling_size_MHz": 10.7, "highest_NQR_line_MHz": 3.2}, "Be": {"Vzz_1e21_V_per_m2": 0.26, "asymmetry": 0.19, "isotope": "9Be", "quadrupole_coupling_size_MHz": 0.327, "highest_NQR_line_MHz": 0.164}, "Hg": {"Vzz_1e21_V_per_m2": -24.2, "asymmetry": 0.14, "Vzz_axis": "along b (towards a neighbouring Be)", "isotope": "201Hg", "quadrupole_coupling_size_MHz": 226, "highest_NQR_line_MHz": 114}}}, "structure": {"cell": {"a": 3.725, "b": 15.33, "c": 3.623}, "sites": [["Zr", "4c", 0, 0.0865, 0.25], ["Be", "4c", 0, 0.4643, 0.25], ["Hg", "4c", 0, 0.301, 0.25]], "relaxed_in": "r²SCAN", "starting_structure": "a calculated one from the Open Quantum Materials Database"}, "ground_state": {"method": "r²SCAN", "program": "dft", "energy_above_hull_meV_per_atom": 0, "magnetic_order": "none"}, "notes_on_the_results": {"notes": ["At Zr and Be, a coarser mesh of k-points may change the gradient by up to a quarter, or by 0.04 × 10²¹ V/m² where it is small."]}, "run_times": {"this_property": ["r²SCAN single point with electric field gradients (6 atoms, 3,840 k-points): 2.3 min on 4 vCPUs (Intel Xeon).", "r²SCAN single point with electric field gradients on a coarser k-mesh as a check (6 atoms, 1,728 k-points): 46 s on 4 vCPUs (Intel Xeon).", "Together these used 12 vCPU-minutes."]}}